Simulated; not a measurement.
{"formula": "Li2ScHfPd2In2", "space_group": "P-4m2", "property": "Bader charges", "method": {"name": "r²SCAN, with Bader's analysis of the density", "program": "our DFT code", "known_error": "In our tests on over 100 crystals, our DFT code's and VASP's mean charges of an element differed by 0.01 e in the median, and by about 0.3 e at most, in perchlorates, where our DFT code's match a calculation with all the electrons."}, "notes": ["Sites are numbered by element in the order of the structure's list, and are given only where an element's atoms differ by 0.05 e or more.", "A Bader charge is not an oxidation state: in a salt it's usually smaller, and in an alloy it also counts how the atoms share the space.", "Our own script averages the atoms' charges, and gives any maximum of the density on a bond between two like atoms of a non-metal or metalloid to those atoms.", "Electrons between the atoms, as in an electride, count as an atom's unless the density has a maximum there.", "The values leave out spin–orbit coupling."], "structure": {"cell": {"a": 4.607, "c": 6.488}, "sites": [["Li", "2g", 0, 0.5, 0.2469], ["Sc", "1a", 0, 0, 0], ["Hf", "1c", 0.5, 0.5, 0.5], ["Pd", "2g", 0, 0.5, 0.7426], ["In", "1b", 0.5, 0.5, 0], ["In", "1d", 0, 0, 0.5]], "relaxed_in": "r²SCAN", "starting_structure": "a calculated one from the Open Quantum Materials Database"}, "values": {"mean_charges_e": {"Li": 0.83, "Sc": 1.51, "Hf": 1.43, "Pd": -1.76, "In": -0.54}, "charges_of_unlike_sites_e": {"In1": -0.63, "In2": -0.44}, "mean_basin_volumes_Å3": {"Li": 3.4, "Sc": 12.3, "Hf": 16.6, "Pd": 26.1, "In": 24.8}}, "ground_state": {"method": "r²SCAN", "program": "our DFT code", "energy_above_hull_meV_per_atom": 0, "magnetic_order": "none"}, "run_times": {"this_property": ["Our DFT code, r²SCAN single point with Bader charges (8 atoms, 640 k-points): 53 s on 4 vCPUs (Intel Xeon)."]}}